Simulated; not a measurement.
{"formula": "Zr2BeP", "space_group": "P2_1/m", "property": "electric field gradients and quadrupole couplings", "method": {"name": "r²SCAN", "program": "dft", "known_error": "In our tests on 74 crystals, 83 quadrupole couplings of various elements lay typically 10% from the measured ones, and within 25% four times in five, though small ones can be far off."}, "notes": ["The gradients are for atoms at rest. Vzz is the tensor's principal value of largest size. A coupling is the size of eQVzz/h, for the isotope's tabulated quadrupole moment Q (Stone, IAEA, INDC(NDS)-0833, 2021). A site's number counts its element's sites in the structure's order."], "caution": "Some of these results are doubtful; see the notes after them.", "values": {"sites": {"Zr1": {"Vzz_1e21_V_per_m2": 3.56, "asymmetry": 0.34, "isotope": "91Zr", "quadrupole_coupling_size_MHz": 15.2, "highest_NQR_line_MHz": 4.45}, "Zr2": {"Vzz_1e21_V_per_m2": -2.92, "asymmetry": 0.82, "isotope": "91Zr", "quadrupole_coupling_size_MHz": 12.4, "highest_NQR_line_MHz": 3.38}, "Be": {"Vzz_1e21_V_per_m2": 0.29, "asymmetry": 0.65, "Vzz_axis": "along b", "isotope": "9Be", "quadrupole_coupling_size_MHz": 0.367, "highest_NQR_line_MHz": 0.196}, "P": {"Vzz_1e21_V_per_m2": -1.06, "asymmetry": 0.31}}}, "structure": {"cell": {"a": 5.191, "b": 3.554, "c": 7.41, "beta": 110.07}, "sites": [["Zr", "2e", 0.2187, 0.25, 0.4273], ["Zr", "2e", 0.7194, 0.25, 0.9271], ["Be", "2e", 0.643, 0.25, 0.2833], ["P", "2e", 0.1519, 0.25, 0.7837]], "relaxed_in": "r²SCAN", "starting_structure": "a calculated one from the Open Quantum Materials Database"}, "ground_state": {"method": "r²SCAN", "program": "dft", "energy_above_hull_meV_per_atom": 0, "magnetic_order": "none"}, "notes_on_the_results": {"notes": ["At Zr1, Zr2 and P, a coarser mesh of k-points may change the gradient by up to a quarter, or by 0.04 × 10²¹ V/m² where it is small.", "Where the asymmetry is near 1, Vzz's sign and axis say little."]}, "run_times": {"this_property": ["r²SCAN single point with electric field gradients, 2 runs (8 atoms): 11 s (3,240 k-points) and 14 s (1,404 k-points) on 16 vCPUs."]}}